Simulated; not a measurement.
{"series": "H between the atoms in 3C-SiC, at each charge, as a scatterer of heat", "what_changes": "the charge", "about": "These values are gathered from the members' own records, and the series may have further members that aren't given here. A pair of members is compared in the methods that have both. The methods disagree on it if two put it in opposite orders, each by more than any stated margin, and it's otherwise too close to tell if one is within that margin. Signs are counted likewise. A percentage is null where the mean size is within the margin. Agreement between methods doesn't show that they're right.", "quantities": [{"quantity": "the thermal resistivity that 1e20 defects per cm³ add at 300 K, in m K/kW", "methods_and_checks": ["Each value is from VASP's force constants in that method, our T-matrix for one defect, and phono3py's Boltzmann equation, with our own sum over the three lowest branches. HSE06 and PBEsol take part of their force constants from r²SCAN, so the three aren't independent. Scattering by free carriers is left out, and for dopants that give them the measured added resistivity is typically four times r²SCAN's. For other impurities r²SCAN's is typically off by a factor of 1.6, either way. Both missed our pass mark of 1.5. Defects nearly always lower the conductivity, so the tally of signs says little here."], "members": [{"member": "a charge of +1", "note": "It's rough in r²SCAN, for a reason that its own record gives.", "r²SCAN": 2.89}, {"member": "a charge of −1", "r²SCAN": 1.2, "HSE06": 1.16, "PBEsol": 1.12}]}, {"quantity": "the fall in the conductivity, as a mean over directions, at 300 K with 1e20 defects per cm³, in per cent", "methods_and_checks": ["Each value is from VASP's force constants in that method, our T-matrix for one defect, and phono3py's Boltzmann equation, with our own sum over the three lowest branches. HSE06 and PBEsol take part of their force constants from r²SCAN, so the three aren't independent. Scattering by free carriers is left out, and for dopants that give them the measured added resistivity is typically four times r²SCAN's. For other impurities r²SCAN's is typically off by a factor of 1.6, either way. Both missed our pass mark of 1.5. Defects nearly always lower the conductivity, so the tally of signs says little here."], "members": [{"member": "a charge of +1", "note": "It's rough in r²SCAN, for a reason that its own record gives.", "r²SCAN": 58.0}, {"member": "a charge of −1", "r²SCAN": 36.5, "HSE06": 37.5, "PBEsol": 34.1}]}]}